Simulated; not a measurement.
{"formula": "Cu8AuAl2", "space_group": "C2/m", "property": "optical response and colour of a metal", "method": {"name": "r²SCAN", "program": "dft", "known_error": "In our tests on 21 metals, its reflectance near 633 nm missed the measured one by 4 percentage points in the median, but by 19 to 28 in copper, TiN and AuAl₂, and in an earlier test by 38 in VN."}, "notes": ["The spectrum is that of independent particles, without local fields or spin–orbit coupling. The free electrons' damping isn't calculated, but taken as 0.1 eV. The transitions between bands are smeared by 0.1 eV, and their lifetimes, which would smooth peaks and dips, are left out.", "A reflectance is a flat surface's at normal incidence, and the colour is that of its mirror reflection in daylight. They and ε are means over polarisations. The film is free-standing and has that mean ε, and the sunlight is AM1.5G. The sphere is far smaller than the wavelength, and a value for a range is a mean over photon energy.", "r²SCAN puts the filled d bands of Cu too high, so any transitions from them begin too low, in a true metal by some tenths of an eV.", "The lowest plasmon is taken as the first energy at which ε₁ rises through zero with an ε₂ under 2, or under 5 if that zero is sharp. The strongest peak of energy loss can lie far higher. Over 8 eV ε₁ often grazes zero, so the plasmon can be many eV wide, and another zero could have counted. Its energy hasn't been tested against measurement."], "structure": {"cell": {"a": 13.233, "b": 3.684, "c": 5.921, "beta": 106.85}, "sites": [["Cu", "4i", 0.0929, 0, 0.4613], ["Cu", "4i", 0.1824, 0, 0.9098], ["Cu", "4i", 0.3573, 0, 0.8045], ["Cu", "4i", 0.4551, 0, 0.2821], ["Au", "2a", 0, 0, 0], ["Al", "4i", 0.2763, 0, 0.3496]], "relaxed_in": "r²SCAN", "starting_structure": "a calculated one from the Alexandria database"}, "values": {"unscreened_plasma_energy_of_free_electrons_eV": 7.17, "least_unscreened_plasma_energy_over_polarisations_eV": 6.86, "polarisation_of_plasmon_and_onset": "none, as they are those of the mean ε", "lowest_plasmon_eV": 11.16, "interband_onset_eV": null, "reflectance_percent": {"450 nm": 53, "550 nm": 62, "633 nm": 81, "650 nm": 83}, "permittivity_at_633_nm": {"ε1": -13, "ε2": 6.3}, "interband_ε2": {"0.5 eV": 129, "0.75 eV": 57, "1 eV": 23, "1.25 eV": 12, "1.5 eV": 8.1, "2 eV": 5.8, "3 eV": 9.9, "5 eV": 6.0}, "plasmonic_quality_−ε1/ε2_at_633_nm": 2.1, "colour_CIELAB": {"L*": 84, "a*": 8, "b*": 10, "C*": 13}, "sunlight_absorbed_by_an_opaque_piece_percent": 21, "daylight_through_a_10_nm_film_percent": 41, "width_of_hyperbolic_range_eV": 0.0, "absorption_of_a_small_sphere_in_water_um2_per_um3": {"400 to 700 nm": 23, "700 to 1350 nm": 1.4}, "mean_interband_ε2_from_800_to_2500_nm": 37}, "ground_state": {"method": "r²SCAN", "program": "dft", "energy_above_hull_meV_per_atom": 39, "magnetic_order": "none"}, "notes_on_the_results": {"notes": ["The free electrons' plasma energy is 7.17 eV (7.4 along b, 7.2 at 45° from c and 6.9 at 28° from a). With the transitions between bands, the lowest plasmon lies at 11.16 eV, where the mean ε₁ rises through zero and ε₂, with the free electrons' part, is 1.9.", "Up to 8 eV, the mean ε₂ of the transitions between bands has a local peak of 9.9 at 2.9 eV. It is already over 1 at 0.3 eV, the lowest energy that is looked at, so no onset is given. A clear window, in which it stays under 1 just above the plasmon, is looked for only where the plasmon lies under 5 eV.", "At 633 nm, depending on the polarisation, the reflectance runs from 80 to 82%, a contrast of 2 points.", "The absorption of a small sphere of it in water has no strong, clear peak between 0.5 and 5 eV, but rises to 81 μm² per μm³ by 5 eV. The sphere's plasmon needs ε₁ near −3.5 and a small ε₂."]}, "run_times": {"this_property": ["r²SCAN single point with independent-particle optics (11 atoms, 450 k-points, 135 bands, k·p interpolation between the k-points): 81 s on 16 vCPUs (AMD EPYC)."]}}